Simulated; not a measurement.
{"formula": "Pd8GaSi2", "space_group": "C2/m", "property": "Bader charges", "method": {"name": "r²SCAN, with Bader's analysis of the density", "program": "our DFT code", "known_error": "In our tests on over 100 crystals, our DFT code's and VASP's mean charges of an element differed by 0.01 e in the median, and by about 0.3 e at most, in perchlorates, where our DFT code's match a calculation with all the electrons."}, "notes": ["Sites are numbered by element in the order of the structure's list, and are given only where an element's atoms differ by 0.05 e or more.", "A Bader charge is not an oxidation state: in a salt it's usually smaller, and in an alloy it also counts how the atoms share the space.", "Our own script averages the atoms' charges, and gives any maximum of the density on a bond between two like atoms of a non-metal or metalloid to those atoms.", "Electrons between the atoms, as in an electride, count as an atom's unless the density has a maximum there."], "values": {"mean_charges_e": {"Pd": -0.33, "Ga": 0.61, "Si": 1.0}, "charges_of_unlike_sites_e": {"Pd1": -0.29, "Pd2": -0.38, "Pd3": -0.27, "Pd4": -0.37}, "mean_basin_volumes_Å3": {"Pd": 16.2, "Ga": 12.2, "Si": 9.7}}, "structure": {"cell": {"a": 14.546, "b": 3.955, "c": 5.91, "beta": 108.98}, "sites": [["Pd", "4i", 0.0942, 0, 0.4708], ["Pd", "4i", 0.1745, 0, 0.9654], ["Pd", "4i", 0.2999, 0, 0.6867], ["Pd", "4i", 0.4688, 0, 0.227], ["Ga", "2a", 0, 0, 0], ["Si", "4i", 0.3187, 0, 0.3059]], "relaxed_in": "r²SCAN", "starting_structure": "a calculated one from the Alexandria database"}, "ground_state": {"method": "r²SCAN", "program": "our DFT code", "energy_above_hull_meV_per_atom": 34, "magnetic_order": "none"}, "run_times": {"this_property": ["Our DFT code, r²SCAN single point with Bader charges (11 atoms, 588 k-points): 19 s on 16 vCPUs (AMD EPYC)."]}}